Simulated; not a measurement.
{"formula": "Y2SiO4Se", "space_group": "Pbcm", "property": "elastic stiffness", "method": {"name": "r²SCAN, from the stresses under strains of about 1% with the atoms relaxed, at 0 K", "program": "dft", "known_error": "In our tests of r²SCAN on semiconductors and insulators without moments, the bulk modulus was typically 6% from the measured one (167 crystals), and the shear modulus 4%, mostly too high (57)."}, "notes": ["The constants are the independent ones, in Voigt's notation, with x along a and y in the plane of a and b.", "The first three moduli are a polycrystal's, as Hill's means of Reuss's and Voigt's bounds, and they give the sound speeds and the Debye temperature. The hydrostatic bulk modulus is a single crystal's, in the limit of zero pressure. The minimum conductivity is Cahill's estimate of what vibrations alone would carry in the same solid fully disordered, at high temperature, and isn't the crystal's.", "An elastically stable crystal can still have unstable vibrations.", "The remaining notes are on the crystal's structure and ground state.", "The gap in r²SCAN is typically 20 to 30% too narrow, by our tests."], "structure": {"cell": {"a": 6.01, "b": 6.942, "c": 10.796}, "sites": [["Y", "4c", 0.1082, 0.25, 0], ["Y", "4d", 0.3688, 0.5292, 0.25], ["Si", "4c", 0.6128, 0.25, 0], ["O", "8e", 0.2244, 0.5693, 0.0315], ["O", "8e", 0.4467, 0.2396, 0.6201], ["Se", "4d", 0.0751, 0.8738, 0.25]], "relaxed_in": "r²SCAN", "starting_structure": "a calculated one from the Open Quantum Materials Database"}, "values": {"bulk_modulus_GPa": 117, "shear_modulus_GPa": 66.3, "young_modulus_GPa": 167, "poisson_ratio": 0.26, "elastically_stable": true, "elastic_constants_GPa": {"C11": 208, "C12": 79.1, "C13": 57.4, "C22": 228, "C23": 67.0, "C33": 215, "C44": 60.4, "C55": 54.6, "C66": 70.5}, "density_g_per_cm3": 5.14, "hydrostatic_bulk_modulus_GPa": 117, "bulk_modulus_bounds_GPa": [117, 118], "shear_modulus_bounds_GPa": [65.7, 66.9], "universal_anisotropy_index": 0.1, "bulk_over_shear_modulus": 1.77, "young_moduli_along_x_y_z_GPa": [175, 187, 189], "linear_compressibilities_along_x_y_z_per_TPa": [3.03, 2.43, 3.08], "longitudinal_sound_speed_km_per_s": 6.32, "transverse_sound_speed_km_per_s": 3.59, "mean_sound_speed_km_per_s": 3.99, "debye_temperature_K": 492, "minimum_lattice_thermal_conductivity_W_per_m_K": 1.3}, "measured": ["Measured: density 5.187 g/cm³ (orthorhombic, calculated from X-ray cell)."], "ground_state": {"method": "r²SCAN", "program": "dft", "energy_above_hull_meV_per_atom": 0, "magnetic_order": "none"}, "run_times": {"this_property": ["r²SCAN relaxation in a fixed cell for the elastic constants, 7 runs (32 atoms, 48 k-points): from 14 s (1 step) to 80 s (5 steps) on 16 vCPUs, summing to 5.3 min."]}}